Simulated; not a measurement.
{"formula": "CoMn2S4", "space_group": "Imma", "property": "altermagnetism and spin splitting", "method": {"name": "r²SCAN", "program": "The DFT code and BoltzTraP2 26.3.1", "known_error": "Its classing of a given order agreed with a second analysis for all 137 antiferromagnets in our tests, and r²SCAN overstated the largest splitting by 40% in the one metal that we set against photoemission (Yang et al., arXiv:2405.12575)."}, "notes": ["The remaining notes are on the crystal's structure and ground state.", "Without a U, r²SCAN can turn an insulating sulfide or selenide with moments into a metal, as r²SCAN did GaV₄S₈ in our tests, though most such metals had no gap in HSE06 either.", "r²SCAN can give a metal moments that are too large, or that the real one lacks, and can choose the wrong order."], "caution": "The crystal's structure or ground state is in some doubt; see the notes after the results.", "values": {"is_altermagnet": true, "largest_spin_moment_within_a_sphere_μB": 3.98, "wave_type": "d", "mean_splitting_in_the_top_1_eV_of_filled_states_eV": 0.054, "mean_splitting_in_the_bottom_1_eV_of_empty_states_eV": 0.04, "largest_splitting_in_those_filled_states_eV": 0.217, "largest_spin_polarisation_of_a_current_percent": 28, "is_clearly_below_other_sorts_of_order": null, "best_other_order_less_best_altermagnet_meV_per_magnetic_atom": 8.5}, "structure": {"cell": {"a": 6.93, "b": 6.911, "c": 10.162}, "sites": [["Co", "4c", 0.25, 0.25, 0.25], ["Mn", "4a", 0, 0, 0], ["Mn", "4e", 0, 0.25, 0.6197], ["S", "8h", 0, 0.0301, 0.2467], ["S", "8i", 0.2349, 0.25, 0.0253]], "relaxed_in": "r²SCAN", "starting_structure": "a guess, made by putting other elements into another crystal's structure, and relaxing or resizing it with learned potentials"}, "ground_state": {"method": "r²SCAN", "program": "dft", "energy_above_hull_meV_per_atom": 57, "magnetic_order": "antiferromagnetic"}, "notes_on_the_results": {"notes": ["In the calculated order, spins are opposed in all of the Mn1–Mn1 pairs at 3.46 Å and in half of the Mn1–Mn2 pairs at 4.06 Å. An element's sites are numbered as they come in the structure. The real crystal's pattern can be another.", "It is an altermagnet, of d-wave type. No translation or inversion takes one spin's atoms to the other's, but a twofold rotation does. So the two spins' bands are split, with a sign that changes across two surfaces through Γ. Of the orders that were searched, the best that isn't an altermagnet lies 8.5 meV per Mn higher. That compares the best order of each sort on the structure and k-points of the search's rougher runs, and so leaves out what each gains by relaxing. An order that alternates from cell to cell is no altermagnet. For each of the 4 distinct ways to double the cell, the one that is most like this order was also run, with no atom moved from this order's own relaxed structure. The lowest of those, which alternates across the (011) planes, lies 18 meV per Mn higher. The energy that is given for the best other order counts the lowest of the doubled cells too.", "The splittings leave out spin–orbit coupling, and are between each band and the same band of the other spin at its k-point. A mean splitting is over a mesh of 1,009 k-points that is skewed to keep off the planes where symmetry allows no splitting. The largest splitting found in the top 1 eV of the filled states is 0.22 eV, between −0.31 and −0.09 eV from the Fermi level, at the zone-boundary point k = (0, 0.5, 0.5). Bands are paired in order of energy, which understates a splitting where they cross. By BoltzTraP2, at 300 K and with one relaxation time for both spins, a current is polarised by up to 28%, one way along [0 1 1] and the other way along [0 1 −1]. Here k is in the reciprocal axes of the conventional cell.", "The remaining notes are on the crystal's structure and ground state.", "Another structure of this formula, one from Alexandria in space group Fd-3m, lies 53 meV per atom below the crystal.", "In its magnetic order, a distortion shifts atoms by up to 0.01 Å, which is averaged out in the structure that is given."]}, "run_times": {"this_property": ["r²SCAN single point with band energies (14 atoms, 7×7×7 k-mesh, bands at 504 k-points, spin-polarised): 2.2 min on 16 vCPUs (Intel Xeon).", "BoltzTraP2, band interpolation and Boltzmann transport for one spin (14 atoms, 4 bands, 282 irreducible k-points): 3 s on 16 vCPUs (AMD EPYC).", "r²SCAN single point, 5 runs (spin-polarised): from 42 s to 4.0 min (both of those: 28 atoms, 108 k-points) on 16 vCPUs, summing to 8.6 min.", "Together these used 2.9 vCPU-hours."]}}